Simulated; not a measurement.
{"formula": "Ca2ZnIn3", "space_group": "Pmm2", "property": "plasma frequency and Fermi velocity", "method": {"name": "r²SCAN", "program": "The DFT code and BoltzTraP2 26.3.1", "known_error": "In our tests on 28 metals, its plasma frequencies missed the measured ones by 13% in the median and were mostly too high, most of all in the magnets Fe and FeSn, at 1.7 and 2.6 times the measured."}, "notes": ["BoltzTraP2 interpolated the bands from 584 irreducible k-points. The sums over the Fermi surface are at 300 K, without spin–orbit coupling. The plasma frequency is Drude's, unscreened. All electrons are taken to have one mean free path λ, which isn't calculated. Correlations that make electrons heavier are left out."], "caution": "The crystal's structure or ground state is in some doubt; see the notes after the results.", "values": {"plasma_frequency_eV": 5.3, "rms_fermi_velocity_1e5_m_per_s": 8.45, "resistivity_times_mean_free_path_1e-16_ohm_m2": 15.7, "lowest_plasma_frequency_eV": 3.86, "highest_plasma_frequency_eV": 7.28, "resistivity_times_mean_free_path_along_best_axis_1e-16_ohm_m2": 9.03, "resistivity_times_mean_free_path_along_worst_axis_1e-16_ohm_m2": 27.3}, "structure": {"cell": {"a": 3.792, "b": 4.812, "c": 8.37}, "sites": [["Ca", "1a", 0, 0, 0], ["Ca", "1b", 0, 0.5, 0.4877], ["Zn", "1c", 0.5, 0, 0.3225], ["In", "1c", 0.5, 0, 0.6434], ["In", "1d", 0.5, 0.5, 0.1722], ["In", "1d", 0.5, 0.5, 0.8284]], "relaxed_in": "r²SCAN", "starting_structure": "a calculated one from the Alexandria database"}, "ground_state": {"method": "r²SCAN", "program": "dft", "energy_above_hull_meV_per_atom": 45, "magnetic_order": "none"}, "notes_on_the_results": {"notes": ["The plasma frequency is 7.28 eV along a, 4.05 along b and 3.86 along c, with a root mean square of 5.30. On their own k-mesh, these sums have 0.38 states per eV and atom at the Fermi level.", "The resistivity times λ is 9.03 × 10⁻¹⁶ Ω m² along a, 22.8 along b and 27.3 along c, with a harmonic mean of 15.7.", "The remaining notes are on the crystal's structure and ground state.", "Another structure of this formula, one built by analogy with a form of Ca₂ZnGa₃, in space group Cm, lies 23 meV per atom below the crystal."]}, "run_times": {"this_property": ["r²SCAN single point with band energies (6 atoms, 288 k-points, bands at 92 k-points): 20 s on 4 vCPUs (AMD EPYC).", "r²SCAN single point with band energies, 4 runs (6 atoms, 288 k-points): from 7 s (bands at 245 k-points) to 16 s (bands at 584 k-points) on 16 vCPUs, summing to 45 s.", "BoltzTraP2, band interpolation and Boltzmann transport, 3 runs (6 atoms, 5 bands): from 10 s (92 irreducible k-points) to 12 s (245 irreducible k-points) on 4 vCPUs (AMD EPYC), summing to 33 s.", "Together these used 16 vCPU-minutes."]}}